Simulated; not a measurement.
{"formula": "Mg3Cu8Zn", "space_group": "R3m", "property": "plasma frequency and Fermi velocity", "method": {"name": "r²SCAN", "program": "The DFT code and BoltzTraP2 26.3.1", "known_error": "In our tests on 28 metals, its plasma frequencies missed the measured ones by 13% in the median and were mostly too high, most of all in the magnets Fe and FeSn, at 1.7 and 2.6 times the measured."}, "notes": ["BoltzTraP2 interpolated the bands from 2480 irreducible k-points. The sums over the Fermi surface are at 300 K, without spin–orbit coupling. The plasma frequency is Drude's, unscreened. All electrons are taken to have one mean free path λ, which isn't calculated. Correlations that make electrons heavier are left out."], "structure": {"cell": {"a": 4.881, "c": 23.917}, "sites": [["Mg", "3a", 0, 0, 0], ["Mg", "3a", 0, 0, 0.1272], ["Mg", "3a", 0, 0, 0.506], ["Cu", "3a", 0, 0, 0.3149], ["Cu", "3a", 0, 0, 0.8151], ["Cu", "9b", 0.167, 0.833, 0.3977], ["Cu", "9b", 0.1667, 0.8333, 0.899], ["Zn", "3a", 0, 0, 0.6284]], "relaxed_in": "r²SCAN", "starting_structure": "a calculated one from the Alexandria database"}, "values": {"plasma_frequency_eV": 6.78, "rms_fermi_velocity_1e5_m_per_s": 8.05, "resistivity_times_mean_free_path_1e-16_ohm_m2": 9.41, "lowest_plasma_frequency_eV": 6.7, "highest_plasma_frequency_eV": 6.93, "resistivity_times_mean_free_path_along_best_axis_1e-16_ohm_m2": 9.19, "resistivity_times_mean_free_path_along_worst_axis_1e-16_ohm_m2": 9.52}, "ground_state": {"method": "r²SCAN", "program": "dft", "energy_above_hull_meV_per_atom": 25, "magnetic_order": "none"}, "notes_on_the_results": {"notes": ["The plasma frequency is 6.70 eV in the ab plane and 6.93 along c, with a root mean square of 6.78. On their own k-mesh, these sums have 0.37 states per eV and atom at the Fermi level.", "The resistivity times λ is 9.52 × 10⁻¹⁶ Ω m² in the ab plane and 9.19 along c, with a harmonic mean of 9.41."]}, "run_times": {"this_property": ["r²SCAN single point with band energies (12 atoms, 256 k-points, bands at 58 k-points): 30 s on 4 vCPUs (AMD EPYC).", "r²SCAN single point with band energies, 11 runs (12 atoms, 256 k-points): from 18 s (bands at 144 k-points) to 58 s (bands at 826 k-points) on 16 vCPUs (AMD EPYC), summing to 6.7 min.", "BoltzTraP2, band interpolation and Boltzmann transport, 5 runs (12 atoms, 8 bands): from 14 s (144 irreducible k-points) to 61 s (2,480 irreducible k-points) on 4 vCPUs (AMD EPYC), summing to 2.1 min.", "Together these used 2.0 vCPU-hours."]}}